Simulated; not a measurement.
{"step": "SiHI* → SiH* + I*", "face": "C49-TiSi₂(021)", "about": "Part of a network of reactions for the thermal atomic layer deposition of TiSi2 on itself. The slab was cut from the crystal at rev-vdW-DF2's lattice (a = 3.537, b = 13.585, c = 3.572 Å), and is 8.6 Å thick, with its lowest 56% of atoms held and Si outermost. In rev-vdW-DF2 it had the lowest surface energy, by only 0.1%, of 34 endings of 9 low-index faces that aren't polar, each in its smallest cell, at chemical potentials midway between those of the film's equilibria with its two neighbouring solids. In rev-vdW-DF2's tests of this slab with Cl, CO and an adatom, a finer k-mesh than the energies' moved an energy of adsorption by up to 0.010 eV (0.7%), a wider cell (where the site was the same) by 0.01 eV (0.8%), and more held layers by 0.04 eV (3.3%), where the percentages are of those energies' mean size. By rev-vdW-DF2's static energies this ending would take up more Si even at the film's Si-poor limit, so a lone fragment here binds to a face that would probably be partly covered. The solid TiSi2 of a cycle's reactions is the usual form, against which this one's static energy is -0.015 eV an atom in rev-vdW-DF2. The film is taken to be this form of the crystal, though it may grow in another, or be amorphous.", "method": "Plane-wave PAW DFT in our DFT code. rev-vdW-DF2 made the structures and vibrations, from starts that learned potentials proposed, and r²SCAN+rVV10, optB88-vdW and RPBE are single points on those structures. optB88-vdW is close kin to rev-vdW-DF2, so their agreement shows little, and RPBE has no dispersion, so it binds large fragments too weakly. A star marks what is adsorbed. Each fragment is alone in its cell on a clean face, where a film that grows is crowded and rough. Energies are electronic, with no zero-point energy unless they say so. The slab is Ti30Si60, with its lowest 50 atoms held, in a cell of 1.36 nm² by 25 Å, with a dipole correction. Its k-mesh is 2×2 shifted for structures and 3×3 for energies, which are extrapolated from a Gaussian smearing of 0.2 eV. Each energy had a search for lower electronic states. rev-vdW-DF2's also tested for a magnet, and the other methods have spin only where it found one. Wavenumbers are with the slab held still, so by the reduced mass the stretch of a bond to one of its atoms is too low, by up to about half where that atom is much the lighter. Reactants and products are each at their lowest found, and apart, from runs that aren't among those timed here. Atoms count as bonded within 1.22 times the sum of their covalent radii plus 0.1 Å, and hollows of different stacking aren't told apart.", "search": "The learned potential PET-MAD began 18 scans and 40 guesses with the bonds half made, and refined the lowest, which it also tried at 24 other places. Another learned potential climbed from 32 copies of the lowest tops. DFT tried 3 of the lowest paths, and a lower one may exist. Moves between sites and conformers are taken to be faster than the step. One calculator jumped between all these structures, which is the likely cause of any warning on its trajectory's energy.", "known_errors": ["Against 15 barriers of small molecules on Ru, Rh, Ir and NiAl, derived from measurements (three are those of functionals that match molecular beams, one of them RPBE), the mean absolute error was 0.41 eV (46% of the mean size) in rev-vdW-DF2, 0.50 (55%) in r²SCAN+rVV10, 0.35 (39%) in optB88-vdW and 0.16 (18%) in RPBE. On average rev-vdW-DF2 put the 7 from the gas 0.56 eV (77%) too low, the 5 splittings on the surface 0.29 eV (31%) too low and the 3 recombinations 0.28 eV (22%) too high. In rev-vdW-DF2, 29 differences between them of over 0.2 eV (0.87 on average) were 58% off, and 86% had the right sign. So rev-vdW-DF2 missed our pass mark (0.2 eV and 25%, with differences under 50% off and 85% right in sign). RPBE met it. Trends between faces are barely tested. No measured case had a halogen, a precursor or a large ligand, or was on Mo or a silicide.", "A random 162 steps were searched again on PET-MAD alone, about three times as hard and from another seed. In rev-vdW-DF2 its top was over 0.1 eV lower (about 14% of a typical barrier) in 24, and that much higher in 11. Only 10 of the lower ones were converged saddles that lead to the products, and those were at most 0.5 eV lower.", "As a test of the program alone, VASP made r²SCAN+rVV10 single points on the same structures for 1099 steps of smaller fragments without spin. Its barriers differed from our DFT code's by a mean 0.004 eV (0.6% of their mean size), and by at most 0.03."], "outcome": "The top is a saddle that was converged on DFT's forces, with a negative curvature along its mode. DFT relaxations from its two sides gave the structures before and after it. Those could stop at 0.05 eV/Å, so either may be a shelf and no true minimum.", "top_above_the_reactants_eV": {"rev-vdW-DF2": 0.12, "r²SCAN+rVV10": 0.28, "optB88-vdW": 0.17, "RPBE": 0.46, "range": "0.34 eV, 132% of their mean size (0.16 eV without RPBE)"}, "reaction_energy_eV": {"rev-vdW-DF2": -0.79, "r²SCAN+rVV10": -0.82, "optB88-vdW": -0.67, "RPBE": -0.58, "range": "0.24 eV, 34% of their mean size (0.15 eV without RPBE)", "signs": "agree"}, "rates": {"about": "By transition-state theory, at kT/h over the highest in free energy of the top and the two sides, with no tunnelling, diffusion or count of equivalent paths. Where two fragments meet, a constant is per site, and is to be multiplied by both coverages. The adsorbate's atoms vibrate harmonically on a rigid slab, with imaginary modes and those under 50 cm⁻¹ raised to that, which understates the entropy of what is loosely bound.", "°C": [200, 300, 400], "forward": {"rev-vdW-DF2_zero_point_change_to_the_top_eV": -0.03, "rev-vdW-DF2_prefactor_over_the_top_at_300_°C_per_s": "3.9e+12", "log10_rate_constant_per_s": {"rev-vdW-DF2": [11.6, 11.8, 12.0], "r²SCAN+rVV10": [10.0, 10.5, 10.8], "optB88-vdW": [11.1, 11.4, 11.6], "RPBE": [8.0, 8.8, 9.4], "range": [3.6, 3.0, 2.6], "range_without_RPBE": [1.6, 1.3, 1.2]}}, "backward": {"rev-vdW-DF2_zero_point_change_to_the_top_eV": -0.02, "rev-vdW-DF2_prefactor_over_the_top_at_300_°C_per_s": "4.9e+12", "log10_rate_constant_per_s": {"rev-vdW-DF2": [3.1, 4.8, 6.0], "r²SCAN+rVV10": [1.2, 3.2, 4.7], "optB88-vdW": [3.9, 5.5, 6.6], "RPBE": [1.8, 3.8, 5.1], "range": [2.7, 2.3, 1.9], "range_without_RPBE": [2.7, 2.3, 1.9]}}}, "in_rev-vdW-DF2": {"apart": {"SiHI*": "Si to 2 Si", "I*": "I to 1 Si and 1 Ti", "SiH*": "Si to 4 Si and 2 Ti"}, "along_the_path": {"before": {"eV_against_the_top_on_the_structures_mesh": -0.04, "parting_Si1–I3_Å": 2.83, "bonded": "Si to 1 Si and 1 Ti; I to 1 Si and 1 Ti"}, "top": {"eV_against_the_top_on_the_structures_mesh": 0.0, "parting_Si1–I3_Å": 3.54, "bonded": "Si to 1 Si and 1 Ti; I to 1 Si and 1 Ti"}, "after": {"eV_against_the_top_on_the_structures_mesh": -0.88, "parting_Si1–I3_Å": 5.37, "bonded": "Si to 4 Si and 2 Ti; I to 1 Si and 1 Ti"}}, "at_the_top": {"bonds_to_the_slab_Å": {"Si1–Si(s)": [2.34], "Si1–Ti(s)": [2.42], "I3–Si(s)": [2.58], "I3–Ti(s)": [2.96]}, "own_bonds_Å": {"Si1–H2": 1.5}, "bader_charge_e": -0.47, "bader_charges_e": {"Si1": 0.56, "H2": -0.61, "I3": -0.42}, "work_function_eV": {"clean": 4.95, "with_it": 4.62}, "d_band_centre_of_the_bonded_atoms_when_clean_eV": 1.01, "largest_move_of_a_slab_atom_Å": 0.3, "wavenumbers_cm-1": "46i 48 65 117 206 306 386 490 2100", "structure_Å": "Si1 0.00 0.00 1.12; H2 -0.35 0.05 2.58; I3 2.35 -2.60 1.65; Ti(s) 0.71 0.62 -1.11; Si(s) -1.17 -1.49 -0.26; Ti(s) 3.34 -1.72 -1.00; Si(s) 1.53 -3.81 -0.49"}}, "run_times": ["a search for a fragment's poses with the learned potential PET-MAD (93 atoms): 160 s on 16 vCPUs (AMD EPYC).", "a search for a step's saddles with the learned potential PET-MAD (93 atoms): 766 s on 16 vCPUs (Intel Xeon).", "rev-vdW-DF2 search for a saddle and its ends in our DFT code, with the learned potential PET-MAD choosing the steps, 4 runs (93 atoms): 181 to 758 s each on 16 vCPUs (AMD EPYC, Intel Xeon).", "rev-vdW-DF2 relaxation of a slab in our DFT code (90 atoms): 52 s on 16 vCPUs (Intel Xeon).", "rev-vdW-DF2 single point on a slab in our DFT code, with a search for lower electronic states, 3 runs (90 to 93 atoms): 31 to 521 s each on 16 vCPUs (AMD EPYC, Intel Xeon).", "r²SCAN+rVV10 single point on a slab in our DFT code, with a search for lower electronic states, 2 runs (90 to 93 atoms): 119 to 193 s each on 16 vCPUs (AMD EPYC, Intel Xeon).", "optB88-vdW single point on a slab in our DFT code, with a search for lower electronic states, 2 runs (90 to 93 atoms): 33 to 74 s each on 16 vCPUs (AMD EPYC).", "RPBE single point on a slab in our DFT code, with a search for lower electronic states, 2 runs (90 to 93 atoms): 44 to 284 s each on 16 vCPUs (AMD EPYC, Intel Xeon).", "searches for saddles and their ends with a learned potential, and not DFT (93 atoms): 17 s on one shared H100.", "rev-vdW-DF2 force constants of an adsorbate by finite differences in our DFT code (93 atoms): 755 s on 16 vCPUs (Intel Xeon)."]}